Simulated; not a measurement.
{"formula": "Ta2VPt", "space_group": "P4_2/mmc", "property": "Bader charges", "method": {"name": "r²SCAN, with Bader's analysis of the density", "program": "our DFT code", "known_error": "In our tests on over 100 crystals, our DFT code's and VASP's mean charges of an element differed by 0.01 e in the median, and by about 0.3 e at most, in perchlorates, where our DFT code's match a calculation with all the electrons."}, "notes": ["A Bader charge is not an oxidation state: in a salt it's usually smaller, and in an alloy it also counts how the atoms share the space.", "Our own script averages the atoms' charges, and gives any maximum of the density on a bond between two like atoms of a non-metal or metalloid to those atoms.", "Electrons between the atoms, as in an electride, count as an atom's unless the density has a maximum there.", "The values leave out spin–orbit coupling.", "The remaining notes are on the crystal's structure and ground state.", "r²SCAN can give a metal moments that are too large, or that the real one lacks, and can choose the wrong order."], "values": {"mean_charges_e": {"Ta": 0.73, "V": 0.76, "Pt": -2.22}, "mean_basin_volumes_Å3": {"Ta": 15.2, "V": 11.9, "Pt": 23.2}}, "structure": {"cell": {"a": 5.102, "c": 5.028}, "sites": [["Ta", "4j", 0.2495, 0, 0], ["V", "2f", 0.5, 0.5, 0.25], ["Pt", "2c", 0, 0.5, 0]], "relaxed_in": "r²SCAN", "starting_structure": "a calculated one from the Open Quantum Materials Database"}, "ground_state": {"method": "r²SCAN", "program": "our DFT code", "energy_above_hull_meV_per_atom": 19, "magnetic_order": "antiferromagnetic"}, "run_times": {"this_property": ["Our DFT code, r²SCAN single point with Bader charges (8 atoms, 686 k-points, spin-polarised): 4.3 min on 4 vCPUs (Intel Xeon)."]}}